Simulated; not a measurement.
{"formula": "LuRh", "space_group": "Pm-3m", "property": "Bader charges", "method": {"name": "r²SCAN, with Bader's analysis of the density", "program": "our DFT code", "known_error": "In our tests on over 100 crystals, our DFT code's and VASP's mean charges of an element differed by 0.01 e in the median, and by about 0.3 e at most, in perchlorates, where our DFT code's match a calculation with all the electrons."}, "notes": ["A Bader charge is not an oxidation state: in a salt it's usually smaller, and in an alloy it also counts how the atoms share the space.", "Our own script averages the atoms' charges, and gives any maximum of the density on a bond between two like atoms of a non-metal or metalloid to those atoms.", "Electrons between the atoms, as in an electride, count as an atom's unless the density has a maximum there."], "structure": {"cell": {"a": 3.333}, "sites": [["Lu", "1a", 0, 0, 0], ["Rh", "1b", 0.5, 0.5, 0.5]], "relaxed_in": "r²SCAN", "starting_structure": "a measured one from the Crystallography Open Database"}, "values": {"mean_charges_e": {"Lu": 1.54, "Rh": -1.54}, "mean_basin_volumes_Å3": {"Lu": 13.8, "Rh": 23.3}}, "ground_state": {"method": "r²SCAN", "program": "our DFT code", "energy_above_hull_meV_per_atom": 0, "magnetic_order": "none"}, "run_times": {"this_property": ["Our DFT code, r²SCAN single point with Bader charges (2 atoms, 5,488 k-points): 8 s on 4 vCPUs (AMD EPYC)."]}}